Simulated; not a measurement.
{"material": "amorphous SiO₂/largely crystalline HfO₂ with an oxide layer of 50% Ge and 50% Zr", "family": "dipole layers between amorphous silica and largely crystalline hafnia", "design": {"dopant": "Ge", "codopant": "Zr", "share": 50}, "added_cations_1e14_per_cm2": {"Ge": 3.63, "Zr": 3.63}, "method": "Learned potentials made this structure. NEP89 quenched the two films, and PET-MAD relaxed them, and then, with every mass set to 25 u, melted the middle of the stack at 5000 K, held it at 3200 K for 4.5 ps, cooled it to 1400 K in 9 ps and then to 100 K, and relaxed it. r²SCAN at 500 eV (PAW, Γ point, dipole correction) then relaxed it for up to 12 steps, towards 0.12 eV/Å. Atoms tagged 0 stayed where the potentials put them, and those tagged 2 moved as one body. The undoped stacks' and crystalline oxides' values were calculated beforehand in the DFT code, with the same PAW files. A threshold shift is the vacuum step of a blank, which is the same stack with a layer of HfO₂, less this stack's.", "check_against_measurements": "This method missed its check: for six elements, differences between mean shifts were 0.32 V off, where 0.25 was allowed and predicting no change gives 0.44. That supports a large change's direction, and not its size. The other quantities are unchecked. No measured shift was compared for Ge. No measured shift was compared for Zr.", "limits": "There is no silicon channel, gate metal or fixed charge, and the layer was put at the interface by hand. The potentials have no explicit long-range electrostatics. PET-MAD's energies favour large dipoles more than r²SCAN's do, so it probably exaggerates differences between layers. The slab's free faces can set its gap. The melt's height is fixed by an assumed volume for each oxide, which the added thickness mostly repeats.", "note": "This is one small glass. Its step scatters from glass to glass by 0.6 to 1.2 V, depending on the layer, so only the mean of many is a prediction. A state's shares are as the DFT code divides it among the atoms, and another division would give other shares.", "zero_of_the_shifts": "The blank only adds HfO₂ to HfO₂, which should shift nothing, yet its vacuum step lies 0.26 ± 0.05 V from that of the stack with no layer, for an unknown cause. So the zero of these shifts is unsure by about that much, and those from the blank were mostly more negative than the measured ones. This layer's mean shift is negative from the blank and positive from the stack with no layer, so the calculation doesn't show which way it moves a threshold.", "threshold_shift_of_all_cells_V": {"mean": -0.046, "standard_error": 0.062, "cells": 127, "mean_from_the_stack_with_no_layer": 0.218}, "r2SCAN": {"vacuum_step_hafnia_less_silica_eV": -1.29, "slab_gap_eV": 4.184, "highest_filled_state_shares": {"O": 0.95, "Si": 0.0, "Hf": 0.02, "Zr": 0.02, "Ge": 0.01}, "lowest_empty_state_shares": {"O": 0.39, "Si": 0.0, "Hf": 0.6, "Zr": 0.0, "Ge": 0.0}, "threshold_shift_V": -0.099, "largest_force_left_eV_per_angstrom": 0.078, "dopants": {"Ge": {"effective_coordination_number": 3.99, "oxygen_bond_angstrom": 1.759, "share_of_its_oxygens_on_Si": 0.43, "share_of_its_oxygens_on_Hf": 0.21}, "Zr": {"effective_coordination_number": 5.89, "oxygen_bond_angstrom": 2.124, "share_of_its_oxygens_on_Si": 0.25, "share_of_its_oxygens_on_Hf": 0.55}}, "Si_O_Si_bridges": 43, "oxygens_on_one_Si": 10, "O_O_bonds": 0}, "structure_from_the_learned_potentials": {"cell_angstrom": [10.5, 10.5, 29.0], "elements": "O O O Si O O Si Si O O O O O O Si O O Si Si O O O Si O O Si Si Si Si O O O Si Si O O O O O O O O O Si O Si O O O O O O Si Si Si O Si O Si O Si O O Si O Si Si O O O O O O O Hf O O O Hf O O O Hf O O O O Hf Hf Hf O Hf Hf Hf O Hf Hf O Hf O Hf Hf O O O Hf Hf O O O O O Hf O O O Hf O O O Hf Hf O Hf O Hf Hf O O O O O O O O O Hf O O O O O O O O O O O O O O Zr O O O Ge Ge O Zr Ge O Zr O Ge O O Zr O", "tags": "001010111011001110000110000011110101011110001100110011000111111100001100212122211211121222112121112111212212211112122212222121111112221122221212111111111111111111111111", "positions_angstrom": [[1.993, 1.491, 8.753], [4.124, 2.274, 7.356], [2.242, 8.306, 12.165], [9.264, 4.665, 5.832], [8.737, 9.198, 9.981], [5.684, 2.677, 5.325], [4.789, 9.946, 9.417], [2.762, 3.194, 11.176], [8.003, 1.286, 9.881], [8.797, 4.752, 7.386], [7.5, 8.441, 12.07], [0.561, 5.69, 9.5], [2.145, 7.383, 7.816], [10.11, 0.345, 8.508], [6.947, 5.789, 10.293], [0.964, 10.424, 11.636], [3.318, 3.544, 9.688], [0.971, 0.713, 7.746], [4.201, 2.12, 5.75], [4.209, 0.537, 5.388], [8.827, 8.846, 5.841], [3.924, 2.436, 12.01], [8.639, 0.034, 9.066], [0.707, 1.694, 6.463], [6.186, 9.282, 5.821], [2.077, 8.446, 6.583], [9.853, 7.606, 6.151], [4.667, 9.713, 6.209], [4.765, 1.106, 11.641], [4.631, 7.866, 12.85], [8.592, 5.859, 10.614], [6.708, 4.672, 9.12], [0.854, 7.152, 8.781], [9.849, 4.879, 10.216], [7.365, 2.613, 7.455], [6.363, 5.536, 11.75], [4.688, 10.034, 7.797], [3.924, 8.83, 10.26], [0.536, 5.244, 13.966], [0.91, 8.294, 9.919], [4.058, 10.356, 12.387], [10.065, 7.369, 7.778], [2.804, 2.816, 5.177], [7.881, 3.848, 8.373], [4.48, 0.92, 10.029], [7.785, 1.73, 11.448], [1.689, 9.894, 7.188], [1.978, 3.761, 7.454], [10.168, 4.466, 11.778], [6.708, 7.277, 9.731], [3.549, 8.567, 5.908], [7.71, 10.076, 7.845], [3.739, 8.83, 11.915], [0.881, 4.166, 12.881], [2.926, 2.761, 8.323], [8.186, 3.61, 5.159], [1.425, 3.113, 6.069], [6.265, 9.706, 10.009], [8.796, 8.266, 13.072], [8.862, 9.42, 14.18], [7.312, 8.593, 10.48], [9.129, 1.14, 12.178], [6.35, 1.162, 11.972], [0.889, 8.815, 11.456], [9.304, 6.249, 5.415], [7.235, 2.443, 5.833], [7.643, 9.903, 6.234], [7.726, 0.898, 5.542], [9.16, 3.628, 9.439], [2.301, 4.431, 12.132], [0.268, 4.088, 5.498], [0.856, 7.983, 5.6], [8.28, 4.796, 23.789], [2.124, 7.18, 17.849], [1.736, 3.043, 23.413], [9.812, 6.459, 18.51], [8.278, 1.297, 23.785], [0.264, 10.044, 22.028], [9.651, 8.294, 22.314], [1.634, 8.236, 20.052], [7.064, 6.539, 17.888], [0.262, 3.046, 22.026], [2.965, 9.876, 19.698], [6.3, 6.588, 14.62], [9.37, 4.658, 20.202], [2.987, 10.051, 21.83], [6.92, 8.326, 19.655], [1.736, 10.044, 23.415], [1.737, 6.543, 23.409], [6.987, 6.544, 23.417], [0.766, 4.74, 16.66], [2.969, 3.235, 19.701], [4.402, 8.296, 22.311], [10.384, 1.163, 18.126], [3.031, 8.296, 23.781], [8.054, 10.008, 19.675], [0.307, 8.274, 18.584], [4.392, 9.988, 18.249], [6.983, 3.043, 23.414], [9.399, 1.261, 19.966], [7.953, 3.048, 19.701], [0.214, 4.556, 18.518], [0.588, 1.295, 23.841], [9.91, 7.046, 15.959], [3.031, 4.793, 23.779], [9.65, 1.294, 22.314], [8.052, 2.898, 16.153], [5.839, 8.298, 23.841], [5.512, 3.043, 22.023], [4.158, 8.33, 20.261], [6.795, 2.703, 17.96], [8.428, 4.192, 14.589], [5.444, 1.252, 18.583], [2.989, 6.546, 21.825], [10.146, 8.176, 12.21], [5.515, 6.546, 22.027], [4.398, 1.293, 22.314], [0.59, 4.797, 23.839], [2.251, 6.866, 15.223], [8.238, 10.044, 21.83], [6.986, 10.044, 23.413], [9.648, 4.795, 22.314], [8.281, 8.294, 23.787], [8.104, 6.493, 19.668], [0.59, 8.292, 23.84], [3.075, 6.643, 19.708], [7.736, 10.242, 15.591], [7.405, 8.366, 16.4], [1.778, 4.983, 19.661], [6.773, 1.249, 20.082], [6.888, 4.763, 19.69], [8.237, 6.544, 21.831], [0.265, 6.544, 22.019], [5.838, 4.794, 23.838], [3.873, 1.274, 20.124], [1.402, 10.264, 18.419], [4.402, 4.794, 22.309], [5.836, 1.294, 23.84], [2.984, 3.04, 21.826], [3.029, 1.296, 23.789], [4.192, 4.849, 20.169], [8.234, 3.048, 21.829], [9.411, 8.317, 20.198], [5.517, 10.045, 22.021], [1.271, 2.615, 18.739], [8.63, 6.762, 13.662], [6.983, 4.652, 16.473], [9.346, 1.209, 16.38], [4.329, 2.984, 18.26], [9.443, 9.768, 18.172], [7.736, 3.287, 11.743], [8.025, 4.946, 12.8], [6.938, 1.569, 15.365], [6.09, 9.648, 14.571], [9.265, 3.148, 18.059], [0.744, 6.038, 15.488], [0.345, 1.479, 12.066], [4.531, 8.008, 16.037], [5.91, 8.394, 17.827], [3.38, 6.712, 16.572], [4.594, 6.757, 18.308], [5.576, 4.775, 17.897], [0.66, 2.612, 13.41], [5.414, 8.071, 14.4], [1.32, 2.428, 10.939], [6.878, 10.371, 17.856], [7.904, 6.426, 15.814], [4.05, 5.102, 16.573]]}, "structure_after_r2SCAN": {"cell_angstrom": [10.5, 10.5, 29.0], "elements": "O O O Si O O Si Si O O O O O O Si O O Si Si O O O Si O O Si Si Si Si O O O Si Si O O O O O O O O O Si O Si O O O O O O Si Si Si O Si O Si O Si O O Si O Si Si O O O O O O O Hf O O O Hf O O O Hf O O O O Hf Hf Hf O Hf Hf Hf O Hf Hf O Hf O Hf Hf O O O Hf Hf O O O O O Hf O O O Hf O O O Hf Hf O Hf O Hf Hf O O O O O O O O O Hf O O O O O O O O O O O O O O Zr O O O Ge Ge O Zr Ge O Zr O Ge O O Zr O", "tags": "001010111011001110000110000011110101011110001100110011000111111100001100212122211211121222112121112111212212211112122212222121111112221122221212111111111111111111111111", "positions_angstrom": [[1.993, 1.491, 8.753], [4.124, 2.274, 7.356], [2.267, 8.185, 12.164], [9.264, 4.665, 5.832], [8.754, 9.146, 9.968], [5.684, 2.677, 5.325], [4.802, 9.899, 9.415], [2.805, 3.1, 11.215], [8.013, 1.226, 9.897], [8.797, 4.752, 7.386], [7.526, 8.418, 12.086], [0.578, 5.667, 9.473], [2.145, 7.383, 7.816], [10.11, 0.345, 8.508], [6.991, 5.736, 10.347], [0.987, 10.303, 11.726], [3.318, 3.498, 9.718], [0.971, 0.713, 7.746], [4.201, 2.12, 5.75], [4.209, 0.537, 5.388], [8.827, 8.846, 5.841], [3.988, 2.364, 12.041], [8.65, -0.008, 9.067], [0.707, 1.694, 6.463], [6.186, 9.282, 5.821], [2.077, 8.446, 6.583], [9.853, 7.606, 6.151], [4.667, 9.713, 6.209], [4.794, 1.015, 11.666], [4.648, 7.754, 12.826], [8.64, 5.795, 10.631], [6.723, 4.643, 9.159], [0.854, 7.152, 8.781], [9.885, 4.825, 10.185], [7.365, 2.613, 7.455], [6.452, 5.438, 11.811], [4.688, 10.034, 7.797], [3.934, 8.772, 10.245], [0.373, 5.085, 13.942], [0.888, 8.252, 9.953], [4.07, 10.26, 12.391], [10.065, 7.369, 7.778], [2.804, 2.816, 5.177], [7.881, 3.848, 8.373], [4.503, 0.861, 10.053], [7.808, 1.621, 11.469], [1.689, 9.894, 7.188], [1.978, 3.761, 7.454], [10.232, 4.336, 11.713], [6.736, 7.216, 9.786], [3.549, 8.567, 5.908], [7.71, 10.076, 7.845], [3.755, 8.736, 11.901], [0.884, 4.041, 12.875], [2.926, 2.761, 8.323], [8.186, 3.61, 5.159], [1.425, 3.113, 6.069], [6.279, 9.64, 9.997], [8.777, 8.166, 13.124], [8.823, 9.289, 14.264], [7.334, 8.551, 10.497], [9.155, 1.017, 12.183], [6.378, 1.051, 12.003], [0.89, 8.704, 11.514], [9.304, 6.249, 5.415], [7.235, 2.443, 5.833], [7.643, 9.903, 6.234], [7.726, 0.898, 5.542], [9.172, 3.589, 9.41], [2.329, 4.321, 12.194], [0.268, 4.088, 5.498], [0.856, 7.983, 5.6], [8.178, 4.521, 23.829], [2.069, 6.954, 17.88], [1.633, 2.768, 23.453], [9.744, 6.198, 18.577], [8.175, 1.021, 23.825], [0.162, 9.769, 22.068], [9.548, 8.018, 22.355], [1.552, 7.954, 20.096], [7.006, 6.276, 17.918], [0.16, 2.77, 22.066], [2.882, 9.604, 19.739], [6.188, 6.39, 14.651], [9.287, 4.377, 20.241], [2.885, 9.776, 21.87], [6.841, 8.065, 19.686], [1.634, 9.769, 23.456], [1.634, 6.267, 23.449], [6.885, 6.268, 23.457], [0.647, 4.484, 16.675], [2.872, 2.959, 19.74], [4.3, 8.021, 22.352], [10.299, 0.904, 18.161], [2.928, 8.021, 23.822], [7.96, 9.751, 19.715], [0.221, 8.027, 18.641], [4.315, 9.712, 18.3], [6.881, 2.768, 23.454], [9.3, 1.001, 19.998], [7.86, 2.787, 19.744], [0.123, 4.295, 18.552], [0.485, 1.02, 23.882], [9.788, 6.786, 16.02], [2.928, 4.518, 23.82], [9.548, 1.019, 22.354], [7.967, 2.699, 16.193], [5.737, 8.022, 23.882], [5.41, 2.768, 22.064], [4.072, 8.059, 20.306], [6.707, 2.454, 18.011], [8.356, 4.07, 14.657], [5.357, 0.99, 18.614], [2.887, 6.27, 21.866], [10.156, 8.062, 12.289], [5.413, 6.27, 22.067], [4.295, 1.018, 22.354], [0.487, 4.522, 23.879], [2.133, 6.578, 15.239], [8.136, 9.769, 21.871], [6.883, 9.769, 23.454], [9.546, 4.519, 22.354], [8.178, 8.019, 23.827], [8.015, 6.232, 19.698], [0.487, 8.016, 23.88], [3.002, 6.37, 19.739], [7.658, 10.032, 15.694], [7.305, 8.126, 16.445], [1.706, 4.719, 19.662], [6.666, 0.983, 20.125], [6.802, 4.508, 19.731], [8.135, 6.269, 21.871], [0.162, 6.268, 22.06], [5.736, 4.519, 23.879], [3.781, 1.003, 20.163], [1.306, 9.999, 18.488], [4.299, 4.519, 22.35], [5.734, 1.018, 23.88], [2.881, 2.764, 21.867], [2.927, 1.02, 23.83], [4.103, 4.568, 20.207], [8.132, 2.772, 21.87], [9.324, 8.068, 20.239], [5.414, 9.77, 22.061], [1.17, 2.356, 18.785], [8.545, 6.663, 13.693], [6.826, 4.397, 16.492], [9.254, 0.973, 16.427], [4.226, 2.712, 18.296], [9.348, 9.512, 18.203], [7.786, 3.174, 11.767], [8.12, 4.815, 12.826], [6.868, 1.365, 15.417], [6.001, 9.456, 14.662], [9.169, 2.899, 18.092], [0.607, 5.79, 15.515], [0.368, 1.36, 12.099], [4.418, 7.769, 16.063], [5.818, 8.124, 17.87], [3.267, 6.472, 16.579], [4.548, 6.494, 18.376], [5.461, 4.499, 17.952], [0.646, 2.503, 13.433], [5.332, 7.887, 14.433], [1.393, 2.285, 10.997], [6.799, 10.123, 17.896], [7.769, 6.185, 15.846], [3.926, 4.861, 16.647]]}, "run_times": ["melt and quench of 2 cells with the learned potential PET-MAD, 64 runs (168 atoms): 2,109 to 6,136 s each on 4 vCPUs (AMD EPYC, Intel Xeon).", "r²SCAN relaxation, 128 runs (168 atoms): 109 to 1,569 s each on 16 vCPUs (AMD EPYC, Intel Xeon).", "HSE06 single point, 4 runs (168 atoms): 424 to 1,477 s each on 16 vCPUs (AMD EPYC, Intel Xeon)."]}